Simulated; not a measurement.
{"material": "amorphous SiO₂/largely crystalline HfO₂ with an oxide layer of 75% Po and 25% Ta", "family": "dipole layers between amorphous silica and largely crystalline hafnia", "design": {"dopant": "Po", "codopant": "Ta", "share": 25}, "added_cations_1e14_per_cm2": {"Po": 5.44, "Ta": 1.81}, "method": "Learned potentials made this structure. NEP89 quenched the two films, and PET-MAD relaxed them, and then, with every mass set to 25 u, melted the middle of the stack at 5000 K, held it at 3200 K for 4.5 ps, cooled it to 1400 K in 9 ps and then to 100 K, and relaxed it. r²SCAN at 500 eV (PAW, Γ point, dipole correction) then relaxed it for up to 12 steps, towards 0.12 eV/Å. Atoms tagged 0 stayed where the potentials put them, and those tagged 2 moved as one body. The undoped stacks' and crystalline oxides' values were calculated beforehand in the DFT code, with the same PAW files. A threshold shift is the vacuum step of a blank, which is the same stack with a layer of HfO₂, less this stack's.", "check_against_measurements": "This method missed its check: for six elements, differences between mean shifts were 0.32 V off, where 0.25 was allowed and predicting no change gives 0.44. That supports a large change's direction, and not its size. The other quantities are unchecked. No measured shift was compared for Po.", "limits": "There is no silicon channel, gate metal or fixed charge, and the layer was put at the interface by hand. The potentials have no explicit long-range electrostatics. PET-MAD's energies favour large dipoles more than r²SCAN's do, so it probably exaggerates differences between layers. The slab's free faces can set its gap. The melt's height is fixed by an assumed volume for each oxide, which the added thickness mostly repeats.", "note": "This is one small glass. Its step scatters from glass to glass by 0.6 to 1.2 V, depending on the layer, so only the mean of many is a prediction. A state's shares are as the DFT code divides it among the atoms, and another division would give other shares.", "zero_of_the_shifts": "The blank only adds HfO₂ to HfO₂, which should shift nothing, yet its vacuum step lies 0.26 ± 0.05 V from that of the stack with no layer, for an unknown cause. So the zero of these shifts is unsure by about that much, and those from the blank were mostly more negative than the measured ones.", "threshold_shift_of_all_cells_V": {"mean": -0.857, "standard_error": 0.063, "cells": 126, "mean_from_the_stack_with_no_layer": -0.587}, "r2SCAN": {"vacuum_step_hafnia_less_silica_eV": -0.423, "slab_gap_eV": 3.186, "highest_filled_state_shares": {"O": 0.93, "Si": 0.0, "Hf": 0.05, "Po": 0.0, "Ta": 0.01}, "lowest_empty_state_shares": {"O": 0.48, "Si": 0.01, "Hf": 0.06, "Po": 0.45, "Ta": 0.01}, "threshold_shift_V": -1.406, "largest_force_left_eV_per_angstrom": 0.283, "dopants": {"Po": {"effective_coordination_number": 3.47, "oxygen_bond_angstrom": 2.048, "share_of_its_oxygens_on_Si": 0.5, "share_of_its_oxygens_on_Hf": 0.5}, "Ta": {"effective_coordination_number": 4.6, "oxygen_bond_angstrom": 1.9, "share_of_its_oxygens_on_Si": 0.3, "share_of_its_oxygens_on_Hf": 0.7}}, "Si_O_Si_bridges": 39, "oxygens_on_one_Si": 18, "O_O_bonds": 0}, "structure_from_the_learned_potentials": {"cell_angstrom": [10.5, 10.5, 30.0], "elements": "O O Si O O Si O O O O Si Si O Si O O Si Si Si O Si O O O Si Si O O O O Si Si O O O O Si O O O O O Si O Si Si O Si O O O O Si O O O O O O O O Si O Si Si Si O O Si O O O O O Hf O O O O O O Hf Hf Hf Hf O Hf Hf O O O O O O O Hf O Hf O O O O O O Hf O Hf Hf O O Hf O Hf O O O O O Hf Hf Hf O O Hf O O O Hf O O O Hf Hf O O Hf O O O O Hf Hf O O O O O O O Po O Ta Po O Po Po O O O O O O O O O O Ta Po Po", "tags": "1001110011011110011100101001010001101000000101000011000101100111111101012112212121111221111122222121122112221122212211111111222211122122121122221111111111111111111111111", "positions_angstrom": [[1.244, 1.037, 19.987], [4.109, 6.675, 7.529], [1.584, 4.051, 8.052], [9.97, 0.0, 17.893], [1.5, 6.927, 11.762], [5.502, 7.583, 12.577], [2.352, 7.379, 5.776], [8.678, 5.124, 7.67], [3.486, 2.081, 10.135], [8.833, 3.048, 9.688], [1.629, 8.667, 6.497], [5.737, 7.25, 18.142], [7.336, 7.353, 18.26], [1.213, 9.612, 9.258], [6.757, 1.095, 11.798], [1.655, 8.47, 8.123], [7.398, 9.168, 8.586], [0.5, 0.947, 15.059], [7.805, 1.256, 13.052], [0.217, 8.893, 10.313], [3.836, 0.393, 6.354], [2.869, 3.189, 7.584], [3.975, 7.614, 13.123], [0.127, 3.354, 7.888], [8.526, 5.506, 11.54], [7.943, 5.652, 6.306], [7.91, 9.407, 5.486], [0.703, 1.986, 11.086], [6.96, 10.434, 7.665], [0.415, 0.41, 8.71], [5.672, 6.67, 7.949], [6.789, 10.482, 6.044], [5.194, 10.15, 5.804], [2.592, 10.081, 9.956], [9.246, 0.863, 12.429], [5.534, 3.272, 6.711], [1.066, 2.529, 12.585], [0.074, 8.82, 6.009], [6.182, 8.06, 8.645], [6.534, 6.389, 6.618], [7.602, 4.289, 5.433], [2.514, 9.981, 6.102], [3.943, 3.288, 6.355], [5.099, 0.011, 10.147], [9.007, 8.393, 6.211], [6.323, 10.206, 11.095], [3.984, 0.674, 7.96], [2.973, 6.073, 6.523], [8.116, 2.613, 7.336], [3.692, 1.853, 5.6], [7.164, 4.719, 11.096], [1.996, 4.279, 9.647], [9.042, 3.619, 8.184], [3.614, 4.779, 5.701], [7.008, 1.477, 5.4], [5.12, 7.966, 16.814], [8.846, 6.849, 5.658], [5.54, 6.704, 11.227], [7.948, 2.811, 13.56], [8.65, 8.45, 7.81], [5.913, 5.393, 8.917], [3.75, 0.614, 9.546], [10.298, 10.002, 15.082], [9.3, 3.297, 14.339], [3.052, 3.525, 10.67], [5.75, 5.258, 10.533], [2.402, 3.408, 12.175], [4.424, 4.388, 10.863], [7.038, 2.917, 6.17], [7.564, 9.708, 10.106], [1.665, 5.462, 7.274], [6.455, 7.125, 13.799], [0.442, 6.011, 24.594], [0.344, 5.439, 17.571], [2.392, 4.418, 20.482], [8.082, 7.753, 22.585], [5.362, 0.757, 22.78], [6.856, 5.491, 20.238], [8.127, 2.501, 24.539], [4.117, 5.726, 20.903], [0.437, 2.512, 24.599], [3.442, 1.12, 16.594], [3.37, 7.678, 20.289], [0.78, 7.012, 18.72], [2.85, 7.927, 16.327], [0.435, 9.514, 24.6], [6.835, 4.252, 24.166], [7.827, 7.582, 20.183], [8.702, 3.624, 18.39], [6.219, 4.992, 15.57], [7.457, 0.985, 18.612], [3.632, 0.86, 18.498], [8.083, 4.25, 22.581], [8.127, 9.498, 24.545], [5.362, 4.257, 22.776], [1.584, 7.763, 24.171], [0.112, 0.759, 22.783], [3.165, 0.826, 20.369], [2.832, 7.768, 22.584], [3.906, 2.673, 20.898], [9.245, 6.024, 20.892], [8.082, 0.749, 22.587], [5.362, 7.76, 22.778], [9.147, 2.333, 20.994], [4.511, 4.614, 16.575], [0.11, 7.762, 22.784], [4.247, 2.508, 23.066], [6.833, 7.753, 24.169], [1.678, 6.272, 20.388], [7.114, 9.433, 20.536], [1.582, 0.762, 24.174], [8.132, 5.997, 24.54], [9.498, 2.506, 23.068], [1.594, 8.836, 19.826], [5.686, 2.505, 24.594], [2.878, 9.514, 24.544], [5.299, 5.678, 18.14], [5.741, 3.225, 17.884], [5.346, 4.226, 19.744], [9.52, 8.965, 16.545], [8.425, 4.173, 20.46], [1.483, 1.173, 16.311], [8.7, 7.01, 10.855], [7.643, 0.855, 20.571], [2.833, 4.26, 22.58], [2.883, 6.012, 24.535], [2.88, 2.515, 24.542], [9.5, 6.006, 23.067], [0.045, 3.571, 13.328], [7.309, 0.387, 14.281], [2.859, 7.279, 18.293], [9.496, 9.509, 23.071], [6.831, 0.752, 24.171], [3.429, 6.036, 15.67], [5.689, 6.006, 24.59], [4.25, 6.009, 23.062], [6.69, 2.852, 20.461], [0.112, 4.257, 22.782], [7.635, 9.708, 16.616], [3.928, 9.575, 20.978], [1.587, 4.26, 24.169], [4.245, 9.509, 23.069], [5.685, 9.505, 24.597], [2.833, 0.766, 22.587], [9.8, 2.071, 15.313], [8.491, 5.611, 13.142], [3.54, 9.75, 15.788], [8.929, 4.47, 15.37], [1.657, 7.618, 14.62], [0.16, 3.487, 17.866], [9.617, 8.125, 19.084], [7.688, 5.952, 14.832], [0.2, 6.749, 10.234], [0.894, 8.194, 17.034], [9.548, 1.148, 10.291], [2.469, 6.264, 13.483], [5.21, 7.834, 19.546], [9.966, 4.93, 11.065], [8.584, 7.297, 15.702], [1.313, 1.354, 13.685], [5.958, 9.097, 12.201], [5.566, 0.878, 16.324], [3.702, 2.972, 15.918], [9.459, 10.031, 20.922], [0.557, 3.823, 19.819], [3.349, 4.164, 18.786], [0.177, 10.038, 19.54], [6.067, 9.578, 15.406], [7.192, 2.102, 17.042]]}, "structure_after_r2SCAN": {"cell_angstrom": [10.5, 10.5, 30.0], "elements": "O O Si O O Si O O O O Si Si O Si O O Si Si Si O Si O O O Si Si O O O O Si Si O O O O Si O O O O O Si O Si Si O Si O O O O Si O O O O O O O O Si O Si Si Si O O Si O O O O O Hf O O O O O O Hf Hf Hf Hf O Hf Hf O O O O O O O Hf O Hf O O O O O O Hf O Hf Hf O O Hf O Hf O O O O O Hf Hf Hf O O Hf O O O Hf O O O Hf Hf O O Hf O O O O Hf Hf O O O O O O O Po O Ta Po O Po Po O O O O O O O O O O Ta Po Po", "tags": "1001110011011110011100101001010001101000000101000011000101100111111101012112212121111221111122222121122112221122212211111111222211122122121122221111111111111111111111111", "positions_angstrom": [[1.414, 1.224, 19.947], [4.109, 6.675, 7.529], [1.584, 4.051, 8.052], [10.057, 0.178, 17.939], [1.369, 6.871, 11.967], [5.527, 7.629, 12.583], [2.352, 7.379, 5.776], [8.678, 5.124, 7.67], [3.464, 2.096, 10.137], [8.84, 3.02, 9.674], [1.629, 8.667, 6.497], [5.894, 7.415, 18.235], [7.493, 7.539, 18.337], [1.25, 9.614, 9.275], [6.845, 1.122, 11.798], [1.655, 8.47, 8.123], [7.398, 9.168, 8.586], [0.611, 1.073, 15.154], [7.893, 1.241, 13.063], [0.273, 8.904, 10.345], [3.836, 0.393, 6.354], [2.869, 3.189, 7.584], [4.001, 7.66, 13.134], [0.127, 3.354, 7.888], [8.525, 5.515, 11.55], [7.943, 5.652, 6.306], [7.91, 9.407, 5.486], [0.75, 2.047, 11.108], [6.96, 10.434, 7.665], [0.468, 0.426, 8.745], [5.672, 6.67, 7.949], [6.789, 10.482, 6.044], [5.194, 10.15, 5.804], [2.649, 10.062, 9.958], [9.33, 0.909, 12.411], [5.534, 3.272, 6.711], [1.091, 2.601, 12.61], [0.074, 8.82, 6.009], [6.182, 8.06, 8.645], [6.534, 6.389, 6.618], [7.602, 4.289, 5.433], [2.514, 9.981, 6.102], [3.943, 3.288, 6.355], [5.155, 0.104, 10.137], [9.007, 8.393, 6.211], [6.365, 10.253, 11.089], [3.984, 0.674, 7.96], [2.973, 6.073, 6.523], [8.116, 2.613, 7.336], [3.692, 1.853, 5.6], [7.173, 4.722, 11.081], [2.001, 4.298, 9.643], [9.042, 3.619, 8.184], [3.614, 4.779, 5.701], [7.008, 1.477, 5.4], [5.244, 8.099, 16.906], [8.846, 6.849, 5.658], [5.563, 6.709, 11.254], [8.001, 2.77, 13.654], [8.65, 8.45, 7.81], [5.913, 5.393, 8.917], [3.772, 0.636, 9.55], [10.401, 10.132, 15.19], [9.341, 3.36, 14.387], [3.056, 3.551, 10.676], [5.759, 5.271, 10.539], [2.426, 3.476, 12.189], [4.433, 4.402, 10.849], [7.038, 2.917, 6.17], [7.593, 9.727, 10.095], [1.665, 5.462, 7.274], [6.494, 7.211, 13.803], [0.602, 6.214, 24.668], [0.486, 5.606, 17.665], [2.555, 4.603, 20.568], [8.242, 7.956, 22.66], [5.521, 0.96, 22.855], [7.016, 5.682, 20.335], [8.286, 2.704, 24.614], [4.278, 5.904, 20.968], [0.596, 2.715, 24.674], [3.603, 1.271, 16.677], [3.523, 7.874, 20.384], [0.886, 7.169, 18.882], [2.951, 8.083, 16.459], [0.594, 9.717, 24.675], [6.994, 4.455, 24.241], [7.953, 7.769, 20.277], [8.858, 3.75, 18.45], [6.277, 5.181, 15.67], [7.486, 1.114, 18.701], [3.846, 1.026, 18.574], [8.242, 4.453, 22.656], [8.286, 9.701, 24.62], [5.521, 4.46, 22.851], [1.744, 7.966, 24.246], [0.271, 0.962, 22.858], [3.312, 1.022, 20.437], [2.992, 7.972, 22.659], [4.05, 2.878, 20.953], [9.426, 6.222, 20.931], [8.242, 0.952, 22.662], [5.521, 7.963, 22.853], [9.31, 2.534, 21.061], [4.564, 4.779, 16.744], [0.269, 7.965, 22.859], [4.406, 2.711, 23.141], [6.992, 7.956, 24.244], [1.841, 6.453, 20.512], [7.288, 9.621, 20.647], [1.742, 0.965, 24.249], [8.291, 6.2, 24.615], [9.657, 2.71, 23.143], [1.72, 9.002, 19.915], [5.845, 2.708, 24.668], [3.037, 9.717, 24.619], [5.464, 5.845, 18.249], [5.883, 3.39, 17.96], [5.511, 4.418, 19.849], [9.61, 9.089, 16.643], [8.589, 4.365, 20.543], [1.634, 1.32, 16.368], [8.729, 7.041, 10.902], [7.8, 1.047, 20.664], [2.992, 4.463, 22.655], [3.042, 6.215, 24.61], [3.04, 2.718, 24.617], [9.659, 6.209, 23.142], [0.054, 3.635, 13.335], [7.427, 0.249, 14.201], [2.976, 7.44, 18.408], [9.655, 9.712, 23.146], [6.991, 0.955, 24.246], [3.48, 6.177, 15.782], [5.848, 6.209, 24.665], [4.409, 6.212, 23.137], [6.856, 3.044, 20.541], [0.271, 4.46, 22.857], [7.739, 9.876, 16.689], [4.068, 9.775, 21.042], [1.747, 4.463, 24.244], [4.405, 9.712, 23.144], [5.844, 9.708, 24.672], [2.992, 0.969, 22.662], [9.918, 2.205, 15.405], [8.457, 5.607, 13.15], [3.658, 9.885, 15.905], [8.947, 4.558, 15.386], [1.751, 7.82, 14.728], [0.324, 3.664, 17.973], [9.743, 8.329, 19.176], [7.734, 6.067, 14.869], [0.217, 6.771, 10.348], [0.99, 8.346, 17.171], [9.63, 1.18, 10.31], [2.502, 6.398, 13.658], [5.374, 8.008, 19.639], [9.938, 4.914, 11.03], [8.646, 7.435, 15.702], [1.366, 1.455, 13.732], [5.95, 9.138, 12.163], [5.707, 1.07, 16.282], [3.806, 3.14, 16.029], [9.637, 10.284, 20.969], [0.712, 4.027, 19.907], [3.483, 4.36, 18.829], [0.316, 10.217, 19.569], [6.172, 9.689, 15.509], [7.305, 2.257, 17.164]]}, "run_times": ["melt and quench of 2 cells with the learned potential PET-MAD, 64 runs (169 atoms): 2,143 to 4,948 s each on 4 vCPUs (AMD EPYC, Intel Xeon).", "r²SCAN relaxation, 128 runs (169 atoms): 543 to 2,041 s each on 16 vCPUs (AMD EPYC, Intel Xeon).", "HSE06 single point, 4 runs (169 atoms): 779 to 1,603 s each on 16 vCPUs (AMD EPYC)."]}